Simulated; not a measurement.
{"material": "amorphous Si₅₄Al₃₀Ca₁₆ oxide", "family": "silicate glasses and oxynitrides", "design": {"base": "Si", "second": "Al", "second_percent": 30, "third": "Ca", "third_percent": 16, "fourth": null, "fourth_percent": 0, "nitrogen": 0}, "nominal_atomic_percent": {"Al": 11.15, "Ca": 5.95, "O": 62.83, "Si": 20.07}, "method": "One cell of this glass, which learned potentials quenched from the melt and DFT then relaxed. One cell's values scatter about the glass's. Springs kept the hot anions from pairing. So fast a quench leaves more disorder than a real glass has, and the composition may really crystallise or unmix. VASP then calculated the cells in r²SCAN+rVV10 at one k-point, without spin. A cell counts as relaxed if no force is over 0.15 eV/Å. A learned potential proposes how the ions follow a strain or a field, and directions in which it slides are pinned. That can leave one cell's modulus a fifth too high. The moduli are Voigt's averages, an upper bound. Neighbours are counted within 1.32 times the cation's usual distance to its three nearest anions, and their means are over the cations. The mean bond length averages each kind of bond's median. The formation energy is from the elements' crystals and molecules, whose runs had their own cutoff and k-meshes, with no correction. The electrons' responses are plain r²SCAN's. The spectrum is of independent electrons on a finer mesh, with the empty bands raised by HSE06's shift. Tauc's line is fitted where α is 30,000 to 200,000 per cm, and no gap is given where it ends well below the cells' lowest transitions. The index is at 633 nm, from ε∞ in a finite field, with that spectrum's dispersion.", "check_against_measurements": {"summary": "Against measurements on dense films and bulk glasses of oxides and oxynitrides, this method's mean error, and its root-mean-square error in a change, were: density 1% low and 5% (45 cases); Young's modulus 18% low and 21% (29 cases); index 1% high and 3% (34 cases); dielectric constant κ 3% low and 37% (76 cases); Tauc gap 13% low and 23% (31 cases, and 1 with no value). Over amorphous materials of all sorts, they were 1% high and 2% for 50 bond lengths, and 1% high and 13% for 53 coordination numbers. No formation energy or thermal conductivity was compared.", "properties": {"density": {"bar": "met", "least_change_taken_as_resolved": "12%"}, "Young's modulus": {"bar": "missed, with an error in a change of 21% (23% among films), against a bar of 11% and 64% for predicting no change", "least_change_taken_as_resolved": "26%"}, "refractive index": {"bar": "missed, with an error in a change of 4.1% among films, against a bar of 3.5% and 19% for predicting no change", "least_change_taken_as_resolved": "7%"}, "dielectric constant κ": {"bar": "missed, with an error in a change of 37% (45% among films), against a bar of 15% and 90% for predicting no change", "least_change_taken_as_resolved": "57%"}, "Tauc gap": {"bar": "missed, with an error in a change of 23%, against a bar of 9% and 39% for predicting no change", "least_change_taken_as_resolved": "26%"}, "mean bond length": {"bar": "missed, with an error in a change of 2.7% among films, against a bar of 2% and 22% for predicting no change", "least_change_taken_as_resolved": "4%"}, "mean coordination number": {"bar": "missed, with an error in a change of 13% (15% among films), against a bar of 10% and 69% for predicting no change", "least_change_taken_as_resolved": "17%"}}}, "atoms_in_the_cell": {"Al": 12, "Ca": 6, "O": 64, "Si": 20}, "density_g_per_cm3": 2.653, "youngs_modulus_gpa": 75.945, "mean_coordination": 4.5, "mean_bond_length_angstrom": 1.866, "formation_energy_ev_per_atom": -3.129, "static_dielectric_constant": 7.232, "refractive_index": 1.575, "tauc_gap_ev": 6.555, "bulk_modulus_gpa": 43.315, "shear_modulus_gpa": 31.44, "electronic_dielectric_constant": 2.448, "hse06_gap_between_levels_at_gamma_ev": 5.835, "failures": [], "structure_from_the_learned_potential": {"cubic_cell_side_angstrom": 11.134, "positions_angstrom": {"Al": [[6.315, 3.986, 2.682], [2.656, 4.569, 6.234], [4.852, 2.647, 7.669], [9.233, 4.384, 3.164], [6.103, 5.908, 0.352], [10.64, 0.804, 3.119], [5.705, 1.445, 2.305], [1.44, 6.349, 1.205], [11.082, 6.816, 3.822], [11.028, 9.539, 8.831], [2.93, 10.927, 4.715], [6.696, 9.853, 3.489]], "Ca": [[7.997, 1.485, 4.623], [2.52, 0.635, 1.541], [9.295, 6.895, 10.408], [8.805, 10.309, 0.39], [1.582, 3.632, 2.961], [1.029, 8.095, 6.191]], "O": [[1.7, 7.627, 3.961], [4.973, 7.178, 0.515], [7.633, 6.351, 1.134], [7.632, 5.489, 7.518], [6.81, 5.792, 9.926], [1.39, 10.369, 5.318], [1.064, 3.97, 6.272], [3.281, 3.951, 4.718], [0.43, 5.832, 2.472], [9.062, 8.353, 1.941], [0.834, 1.633, 2.498], [10.603, 10.34, 2.331], [1.714, 5.317, 8.929], [4.931, 1.2, 8.633], [6.513, 9.782, 1.57], [9.987, 5.816, 8.698], [5.29, 4.423, 0.945], [5.157, 2.814, 3.316], [6.921, 2.531, 1.54], [4.023, 10.827, 6.022], [9.118, 6.154, 3.328], [10.345, 0.638, 4.914], [10.413, 8.39, 4.223], [5.965, 9.371, 5.029], [11.049, 6.113, 5.432], [6.303, 10.591, 10.235], [0.529, 6.684, 10.884], [0.847, 7.981, 8.531], [9.294, 3.829, 1.474], [3.212, 2.73, 1.464], [5.09, 6.193, 8.011], [8.632, 3.568, 9.048], [10.556, 3.853, 4.191], [4.057, 9.551, 0.16], [7.743, 3.666, 3.711], [10.147, 1.482, 8.858], [4.332, 8.473, 6.931], [5.856, 5.58, 3.116], [5.916, 3.739, 8.421], [2.98, 9.94, 3.193], [0.886, 10.957, 9.358], [6.937, 7.803, 3.367], [3.51, 3.849, 10.197], [10.731, 9.941, 7.082], [6.176, 10.295, 7.546], [3.204, 1.405, 4.111], [3.27, 3.6, 7.653], [8.414, 10.104, 3.785], [2.517, 7.882, 1.479], [5.49, 6.597, 5.473], [2.99, 6.283, 6.421], [1.407, 2.556, 9.227], [9.746, 9.146, 9.951], [9.601, 4.083, 6.625], [8.72, 1.668, 11.002], [5.073, 2.414, 5.942], [4.304, 7.712, 3.391], [2.696, 5.185, 1.163], [6.297, 0.456, 3.559], [9.076, 1.389, 2.475], [0.795, 1.16, 7.034], [2.851, 7.423, 10.071], [7.598, 1.078, 8.687], [4.841, 0.604, 1.071]], "Si": [[0.598, 1.25, 8.646], [9.031, 4.788, 7.987], [4.475, 6.889, 6.71], [4.179, 2.597, 4.625], [3.669, 7.977, 0.193], [0.173, 11.116, 6.087], [2.394, 3.838, 9.043], [2.846, 8.325, 3.112], [10.836, 4.509, 5.673], [8.554, 2.416, 1.333], [3.7, 4.01, 0.672], [9.676, 9.332, 3.186], [6.34, 5.266, 8.471], [8.128, 7.096, 2.455], [1.415, 6.822, 9.515], [5.166, 9.774, 6.354], [5.454, 10.357, 0.486], [5.605, 6.917, 3.91], [6.192, 0.234, 8.762], [8.734, 2.011, 9.364]]}}, "structure_relaxed_by_dft": {"cubic_cell_side_angstrom": 11.041, "positions_angstrom": {"Al": [[6.368, 4.014, 2.712], [2.699, 4.566, 6.307], [4.857, 2.606, 7.757], [9.329, 4.43, 2.987], [6.114, 5.905, 0.328], [10.599, 0.874, 3.061], [5.301, 1.604, 2.121], [1.399, 6.153, 1.264], [10.896, 6.838, 3.817], [10.912, 9.401, 8.776], [2.878, 10.968, 4.567], [6.499, 9.813, 3.341]], "Ca": [[7.712, 1.504, 4.379], [2.429, 0.518, 1.115], [9.183, 6.808, 10.353], [8.658, 10.211, 0.398], [1.762, 3.417, 3.284], [1.077, 8.054, 6.152]], "O": [[1.607, 7.642, 3.883], [4.929, 7.112, 0.478], [7.595, 6.296, 1.178], [7.58, 5.328, 7.382], [6.892, 5.847, 9.829], [1.378, 10.321, 5.195], [1.189, 3.86, 5.977], [3.572, 4.084, 4.89], [0.294, 5.779, 2.493], [8.963, 8.337, 1.956], [0.978, 1.565, 2.406], [10.498, 10.302, 2.319], [1.614, 5.144, 8.807], [4.846, 1.138, 8.683], [6.389, 9.573, 1.467], [9.913, 5.806, 8.598], [5.296, 4.458, 0.923], [5.33, 2.844, 3.498], [6.799, 2.555, 1.525], [3.926, 10.82, 5.916], [9.044, 6.167, 3.373], [10.265, 0.679, 4.847], [10.224, 8.411, 4.269], [5.813, 9.335, 4.904], [10.977, 6.058, 5.398], [6.303, 10.343, 10.052], [0.513, 6.469, 10.826], [0.806, 7.856, 8.479], [9.21, 3.85, 1.305], [3.664, 2.544, 1.612], [5.102, 6.217, 7.995], [8.639, 3.517, 8.966], [10.54, 3.773, 4.078], [3.94, 9.416, 0.02], [7.846, 3.727, 3.602], [10.04, 1.326, 8.811], [4.223, 8.489, 6.892], [5.778, 5.565, 3.128], [5.823, 3.757, 8.56], [2.911, 9.946, 3.033], [0.925, 10.777, 9.345], [6.843, 7.787, 3.36], [3.38, 3.745, 10.266], [10.675, 9.856, 7.031], [6.122, 10.247, 7.383], [3.171, 1.632, 4.24], [3.251, 3.503, 7.685], [8.216, 10.155, 3.674], [2.462, 7.736, 1.423], [5.396, 6.608, 5.467], [2.92, 6.289, 6.515], [1.377, 2.426, 9.261], [9.642, 9.036, 9.903], [9.656, 3.987, 6.583], [8.557, 1.618, 10.89], [5.227, 2.339, 6.065], [4.208, 7.693, 3.356], [2.616, 4.913, 1.403], [5.961, 0.454, 3.28], [9.043, 1.459, 2.41], [0.818, 1.136, 7.0], [2.811, 7.173, 9.943], [7.489, 1.098, 8.547], [4.772, 0.545, 0.816]], "Si": [[0.59, 1.144, 8.606], [9.015, 4.722, 7.889], [4.417, 6.905, 6.721], [4.334, 2.659, 4.767], [3.59, 7.837, 0.127], [0.172, 11.036, 6.008], [2.34, 3.712, 9.05], [2.766, 8.316, 3.027], [10.809, 4.439, 5.551], [8.424, 2.443, 1.279], [3.757, 3.928, 0.79], [9.528, 9.356, 3.197], [6.34, 5.254, 8.422], [8.047, 7.082, 2.49], [1.326, 6.646, 9.422], [5.057, 9.759, 6.24], [5.38, 10.18, 0.364], [5.511, 6.911, 3.901], [6.136, 0.189, 8.661], [8.65, 1.956, 9.27]]}}, "run_times": ["melt and quench on the learned potential PET-MAD-S 1.6 (with VASP's single points, to correct its pressure), 6 runs (97 to 102 atoms): 2,595 to 10,487 s each on 4 vCPUs (AMD EPYC, Intel Xeon).", "r²SCAN+rVV10 relaxation in VASP, 6 runs (97 to 102 atoms): 289 to 814 s each on 16 vCPUs (AMD EPYC, Intel Xeon).", "r²SCAN response to a field in VASP, 4 runs (97 to 102 atoms): 1,074 to 1,796 s each on 16 vCPUs (AMD EPYC, Intel Xeon).", "r²SCAN response to a field in VASP (again, by damped steps, as the Born charges had missed their sum rule), 3 runs (97 to 102 atoms): 1,246 to 2,837 s each on 16 vCPUs (AMD EPYC, Intel Xeon).", "r²SCAN+rVV10 force constants in VASP, 4 runs (97 to 102 atoms): 571 to 1,074 s each on 16 vCPUs (AMD EPYC).", "r²SCAN+rVV10 elastic constants in VASP, 6 runs (97 to 102 atoms): 757 to 1,433 s each on 16 vCPUs (AMD EPYC).", "HSE06 levels in VASP, 4 runs (97 to 102 atoms): 175 to 232 s each on 16 vCPUs (AMD EPYC, Intel Xeon).", "r²SCAN optical spectrum in VASP, 4 runs (97 to 102 atoms): 424 to 773 s each on 16 vCPUs (AMD EPYC, Intel Xeon)."]}